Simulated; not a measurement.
{"formula": "TaFeRh6", "space_group": "P4/mmm", "property": "magnetic ground state among collinear orders", "method": {"name": "r²SCAN", "program": "dft", "known_error": "On metals of V to Ni other than oxides and halides in our tests, it told rightly whether a magnet has a net moment or is an antiferromagnet in 82 of 96, made strong magnets' net moments 14% too large on average, and gave moments to 13 of 22 that have no magnetic order. Its competing phases and elements may have used any of our builds. Put on one zero, their energies agreed within 0.13 meV per atom in nine of ten, but about one magnetic run in fifty ended in another state."}, "notes": ["The moments are spins alone, and a site's is that within a sphere whose radius is about 0.4 of its atom's shortest bond.", "A label such as Rh1 counts that element's sites, in the structure's order.", "The values with spin–orbit coupling rest on a further run, with no atom moved and the spins started along c. All the others leave it out.", "The polarisation is averaged over about 0.1 eV.", "Moments that are too large can reverse the polarisation's sign, as they do in iron.", "r²SCAN puts the magnetic metals Cr, Fe and Co too low in energy beside many of their compounds, so one that has been made can seem unstable, most of all where that element is among its competing phases.", "In our tests r²SCAN made most magnetic metals' net moments too large, a few by over half. A weak moment can be several times too large, and even a large one may not be real."], "caution": "Some of these results are doubtful; see the notes after them.", "structure": {"cell": {"a": 5.418, "c": 3.812}, "sites": [["Ta", "1a", 0, 0, 0], ["Fe", "1c", 0.5, 0.5, 0], ["Rh", "2f", 0, 0.5, 0], ["Rh", "4k", 0.2529, 0.2529, 0.5]], "relaxed_in": "r²SCAN", "starting_structure": "a calculated one from the Alexandria database"}, "values": {"magnetic_order": "ferromagnetic", "kind_of_order_is_decided_in_this_method": true, "net_moment_μB_per_formula_unit": 3.94, "magnetisation_T": 0.41, "site_moments_μB": {"Ta": -0.05, "Fe": 3.42, "Rh1": 0.11, "Rh2": 0.15}, "spin_polarisation_at_fermi_level_percent": 6, "with_spin_orbit": {"sizes_of_spin_moments_μB": {"Fe": 3.42, "Rh": 0.15}, "net_spin_moment_μB_per_formula_unit": 4.02}, "without_it_on_the_same_k_points": {"sizes_of_spin_moments_μB": {"Fe": 3.43, "Rh": 0.15}, "net_spin_moment_μB_per_formula_unit": 4.02}, "list_of_orders": [{"order": "parallel spins", "energy_meV_per_magnetic_atom": 0}, {"order": "spins opposed in none of the Fe–Fe pairs at 3.81 Å and 1/4 at 5.42 Å", "energy_meV_per_magnetic_atom": 21}, {"order": "spins opposed in none of the Fe–Fe pairs at 3.81 Å and half at 5.42 Å", "energy_meV_per_magnetic_atom": 25}, {"order": "spins opposed in all of the Fe–Fe pairs at 3.81 Å and all at 5.42 Å", "energy_meV_per_magnetic_atom": 55}]}, "ground_state": {"method": "r²SCAN", "program": "dft", "energy_above_hull_meV_per_atom": 15}, "notes_on_the_results": {"notes": ["By their coarse meshes of k-points, the list's energies can be several meV off.", "This is the lowest state found from eight collinear starts. The list's distances and energies, per Fe, are from rougher runs with fewer k-points, on the structure relaxed from parallel spins. With the two compared states relaxed and with the full k-points, the best other state of short period (spins opposed in none of the pairs at 3.81 Å and half at 5.42 Å) lies 25 meV per Fe higher. An order that turns over less often, as with two layers up and two down, or unevenly, as with one spin in four, lies closer to parallel spins, at +18.1 meV per Fe with the full k-points, but isn't counted as the best other state. The list leaves out further states, from +78 up."]}}